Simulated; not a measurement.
{"formula": "MgS", "space_group": "F-43m", "property": "piezoelectric response", "method": {"name": "r²SCAN, from the Berry phases and stresses of strained cells, the Born charges and the vibrations at Γ, at 0 K", "program": "dft", "known_error": "In our tests of r²SCAN on three crystals like wurtzite, d₃₃ was 2 to 20% from the measured one, and a soft crystal's coefficients, or those whose electrons' and atoms' parts largely cancel, can be much further off."}, "notes": ["The coefficients are the independent ones of one domain, in Voigt's notation, with x along a and y in the plane of a and b. e is for a held strain, and d for a free crystal.", "The remaining notes are on the crystal's structure and ground state.", "The gap in r²SCAN is typically 20 to 30% too narrow, by our tests."], "values": {"largest_longitudinal_e_C_per_m2": 0.35, "largest_longitudinal_d_pC_per_N": 5.4, "largest_shear_d_pC_per_N": 9.4, "size_of_hydrostatic_d_pC_per_N": 0.0, "largest_longitudinal_g_mV_m_per_N": 93.4, "largest_thickness_coupling_k2_percent": 2.1, "largest_shear_thickness_coupling_k2_percent": 4.9, "largest_clamped_film_e31f_C_per_m2": 0.31, "largest_harvesting_figure_GPa": 1.7, "e_C_per_m2": {"e14": 0.3}, "d_pC_per_N": {"d14": 9.4}, "elastic_constants_GPa": {"C11": 75.2, "C12": 52.3, "C44": 32.1}}, "structure": {"cell": {"a": 5.663}, "sites": [["Mg", "4a", 0, 0, 0], ["S", "4c", 0.25, 0.25, 0.25]], "relaxed_in": "r²SCAN", "starting_structure": "a calculated one from the Open Quantum Materials Database"}, "ground_state": {"method": "r²SCAN", "program": "dft", "energy_above_hull_meV_per_atom": 31, "magnetic_order": "none"}, "notes_on_the_results": {"notes": ["The longitudinal e is largest in size along [111], at +0.35 C/m². Of that, −0.47 comes from the electrons with the atoms held, and +0.82 from the atoms' shifts, which follow the vibration at 336 cm⁻¹ (57% Mg and 43% S, by kinetic energy).", "A plate's most nearly longitudinal thickness vibration has a coupling k² of up to 2.1%, with the plate's normal along [111]. Along it, the static permittivity with the cell held is 6.2, and the stiffness against stretching is 103 GPa. A shear thickness vibration's k² is up to 4.9%, with the normal along [110].", "In a film that its substrate holds in the plane, the transverse coefficient e₃₁,f, which is the charge on its faces for a stretch in the plane, is up to 0.31 C/m² in size, with the film's normal along [111]. The harvesting figure e₃₁,f²/ε is up to 1.7 GPa, with the normal along [001], where the film's relative permittivity is 6.2.", "In size, the largest longitudinal d is 5.4 pC/N, along [111]. The largest voltage coefficient g of a plate with electrodes on its faces, which is d over the free crystal's permittivity, both along its normal, is 93.4 mV m/N, along [111]. The largest shear coefficient of any cut is 9.4 pC/N in size, with the field along [001], and the shear in the plane normal to the field. The crystal isn't polar, so an equal pressure on all sides gives no polarisation.", "The remaining notes are on the crystal's structure and ground state.", "The crystal lies 31 meV per atom above another structure of this formula, a measured one (COD 9008672) in space group Fm-3m."]}, "run_times": {"this_property": ["r²SCAN DFPT Γ-point phonons, permittivity and Born charges with their ground state (2 atoms, 6×6×6 k-mesh, 6×6×6 k-mesh for the field's response in a reduced basis): 32 s on 4 vCPUs (Intel Xeon).", "r²SCAN single point with Berry-phase polarisation, 3 runs (2 atoms, 6×6×6 k-mesh): 1 to 4 s each on 4 vCPUs, summing to 6 s.", "Together these used 2.5 vCPU-minutes."]}}